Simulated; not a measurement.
{"formula": "LiSb2F7", "space_group": "Pnma", "property": "phonon spectrum", "method": {"name": "harmonic phonons by finite displacements in r²SCAN+rVV10", "program": "The DFT code for the forces and phonopy 4.13 for the interpolation, with our own scripts for the force constants and sums", "known_error": "In our tests of r²SCAN on insulators without moments, the highest optical frequency at Γ, without any longitudinal shift, was typically 1.3% from the measured one (91 crystals) and the entropy at 298 K 1.2% (62), with nine in ten within about 6 and 4%, but one soft polar mode was 30% too low."}, "notes": ["The force constants are from frozen waves at 8 distinct wavevectors, on a superlattice that is at least 9 Å across.", "The LO–TO splitting is from Born charges and ε∞ found by perturbation theory with r²SCAN.", "The optical frequencies at Γ are without the shift of the longitudinal modes.", "The sums over the modes are given whether or not the crystal survives to each temperature, and leave out anharmonicity and thermal expansion.", "An instability between the calculated wavevectors could be missed, as could a weak one to a uniform strain.", "The Debye temperature is that of a Debye spectrum with the same mean frequency, and can lie far from the usual one, which rests on the sound waves.", "The dispersion's lines are in the reciprocal axes of the conventional cell, and run from Γ up to the wave that doubles the primitive cell. A point with * is interpolated, which is least sure for the lowest branches, and can make a real mode imaginary. At ζ = 0 the longitudinal modes have their shift for that direction. On a superlattice under 10 Å across, a low mode with * can be off by half or more, as one was in our test of HfVGe. Only the lowest and the highest modes are listed, and … stands for the rest.", "Wavevectors q are in the reciprocal axes of the conventional cell.", "The values leave out spin–orbit coupling.", "The remaining notes are on the crystal's structure and ground state.", "The gap of a halide in r²SCAN+rVV10 is typically 25 to 35% too narrow, by our tests."], "caution": "Some of these results are doubtful; see the notes after them.", "values": {"has_imaginary_modes": false, "highest_frequency_cm-1": 644, "optical_frequencies_at_gamma_cm-1": [40, 46, 46, 57, 58, 59, 60, 62, 75, 78, 79, 82, 84, 85, 85, 88, 89, 98, 103, 103, 104, 109, 110, 111, 114, 118, 119, 122, 126, 127, 131, 133, 137, 141, 141, 145, 150, 151, 157, 157, 161, 162, 165, 169, 180, 181, 185, 199, 207, 210, 211, 219, 223, 224, 226, 229, 233, 234, 236, 237, 241, 242, 245, 254, 254, 259, 261, 265, 272, 275, 281, 282, 282, 283, 283, 287, 291, 293, 297, 302, 313, 348, 350, 373, 374, 396, 401, 401, 402, 405, 410, 413, 414, 415, 425, 429, 436, 439, 479, 479, 495, 496, 497, 512, 512, 548, 553, 566, 568, 572, 580, 583, 591, 595, 598, 600, 617], "highest_longitudinal_frequency_at_gamma_cm-1": 644, "frequencies_at_zone_boundary_cm-1": {"q = (0, 1/2, 0)": [23, 23, 24, 24, 49, 49, 61, 61, 66, 66, 67, 67, 70, 70, 81, 81, 85, 85, 90, 90, 97, 97, 102, 102, 111, 111, 117, 117, 118, 118, 123, 123, 129, 129, 137, 137, 147, 147, 156, 156, 160, 160, 166, 166, 170, 170, 174, 174, 182, 182, 207, 207, 216, 216, 226, 226, 229, 229, 233, 233, 236, 236, 246, 246, 251, 251, 259, 259, 265, 265, 265, 265, 270, 270, 280, 280, 285, 285, 293, 293, 305, 305, 319, 319, 349, 349, 373, 373, 400, 400, 401, 401, 407, 407, 414, 414, 427, 427, 438, 438, 479, 479, 493, 493, 500, 500, 512, 512, 550, 550, 565, 565, 580, 580, 593, 593, 599, 599, 617, 617], "q = (0, 0, 1/2)": [37, 37, 51, 51, 54, 54, 66, 66, 71, 71, 74, 74, 81, 81, 90, 90, 91, 91, 94, 94, 98, 98, 103, 103, 110, 110, 117, 117, 119, 119, 130, 130, 130, 130, 139, 139, 141, 141, 146, 146, 148, 148, 157, 157, 161, 161, 180, 180, 182, 182, 194, 194, 207, 207, 211, 211, 212, 212, 219, 219, 222, 222, 228, 228, 232, 232, 258, 258, 261, 261, 274, 274, 279, 279, 283, 283, 287, 287, 295, 295, 297, 297, 309, 309, 360, 360, 364, 364, 404, 404, 409, 409, 416, 416, 418, 418, 422, 422, 439, 439, 446, 446, 460, 460, 516, 516, 519, 519, 534, 534, 538, 538, 576, 576, 599, 599, 601, 601, 627, 627], "q = (1/2, 0, 0)": [37, 37, 39, 39, 44, 44, 57, 57, 60, 60, 68, 68, 70, 70, 75, 75, 87, 87, 94, 94, 99, 99, 101, 101, 110, 110, 118, 118, 124, 124, 130, 130, 133, 133, 140, 140, 142, 142, 142, 142, 156, 156, 160, 160, 164, 164, 169, 169, 187, 187, 206, 206, 210, 210, 221, 221, 222, 222, 231, 231, 233, 233, 245, 245, 252, 252, 257, 257, 258, 258, 269, 269, 278, 278, 284, 284, 287, 287, 288, 288, 298, 298, 302, 302, 364, 364, 373, 373, 402, 402, 402, 402, 405, 405, 413, 413, 419, 419, 435, 435, 446, 446, 450, 450, 530, 530, 538, 538, 560, 560, 574, 574, 589, 589, 589, 589, 595, 595, 600, 600], "q = (1/2, 1/2, 0)": [39, 39, 39, 39, 49, 49, 49, 49, 65, 65, 65, 65, 74, 74, 74, 74, 89, 89, 89, 89, 100, 100, 100, 100, 113, 113, 113, 113, 128, 128, 128, 128, 134, 134, 134, 134, 147, 147, 147, 147, 160, 160, 160, 160, 173, 173, 173, 173, 187, 187, 187, 187, 218, 218, 218, 218, 228, 228, 228, 228, 243, 243, 243, 243, 253, 253, 253, 253, 266, 266, 266, 266, 273, 273, 273, 273, 286, 286, 286, 286, 305, 305, 305, 305, 367, 367, 367, 367, 403, 403, 403, 403, 409, 409, 409, 409, 427, 427, 427, 427, 448, 448, 448, 448, 534, 534, 534, 534, 567, 567, 567, 567, 589, 589, 589, 589, 597, 597, 597, 597], "q = (1/2, 0, 1/2)": [45, 45, 51, 51, 52, 52, 52, 52, 64, 64, 74, 74, 86, 86, 86, 86, 94, 94, 94, 94, 100, 100, 101, 101, 110, 110, 117, 117, 119, 119, 122, 122, 130, 130, 140, 140, 146, 146, 152, 152, 156, 156, 156, 156, 170, 170, 172, 172, 182, 182, 190, 190, 199, 199, 213, 213, 214, 214, 219, 219, 226, 226, 229, 229, 236, 236, 255, 255, 256, 256, 272, 272, 282, 282, 283, 283, 289, 289, 299, 299, 303, 303, 307, 307, 359, 359, 360, 360, 402, 402, 410, 410, 412, 412, 415, 415, 438, 438, 439, 439, 443, 443, 450, 450, 514, 514, 516, 516, 532, 532, 533, 533, 584, 584, 597, 597, 609, 609, 624, 624], "q = (0, 1/2, 1/2)": [46, 46, 47, 47, 60, 60, 68, 68, 73, 73, 77, 77, 78, 78, 82, 82, 85, 85, 96, 96, 101, 101, 103, 103, 106, 106, 113, 113, 129, 129, 131, 131, 135, 135, 139, 139, 147, 147, 147, 147, 150, 150, 152, 152, 163, 163, 178, 178, 180, 180, 186, 186, 199, 199, 211, 211, 217, 217, 219, 219, 224, 224, 229, 229, 246, 246, 249, 249, 263, 263, 274, 274, 274, 274, 283, 283, 288, 288, 292, 292, 300, 300, 309, 309, 360, 360, 364, 364, 405, 405, 409, 409, 416, 416, 416, 416, 423, 423, 442, 442, 442, 442, 460, 460, 516, 516, 518, 518, 534, 534, 537, 537, 577, 577, 592, 592, 609, 609, 625, 625], "q = (1/2, 1/2, 1/2)": [47, 47, 47, 47, 57, 57, 57, 57, 73, 73, 73, 73, 82, 82, 82, 82, 97, 97, 97, 97, 100, 100, 100, 100, 109, 109, 109, 109, 127, 127, 127, 127, 135, 135, 135, 135, 149, 149, 149, 149, 155, 155, 155, 155, 169, 169, 169, 169, 183, 183, 183, 183, 207, 207, 207, 207, 218, 218, 218, 218, 227, 227, 227, 227, 244, 244, 244, 244, 266, 266, 266, 266, 281, 281, 281, 281, 292, 292, 292, 292, 306, 306, 306, 306, 360, 360, 360, 360, 406, 406, 406, 406, 414, 414, 414, 414, 438, 438, 438, 438, 447, 447, 447, 447, 515, 515, 515, 515, 532, 532, 532, 532, 589, 589, 589, 589, 618, 618, 618, 618]}, "dispersion_cm-1": {"(ζ, 0, 0)": {"ζ = 0": [0, 0, 0, 40, 46, 46, 57, 58, 60, 62, 72, 75, 78, 79, 82, 84, 85, "…", 595, 598, 598, 604, 617], "ζ = 1/4*": [19, 19, 31, 39, 48, 50, 54, 60, 60, 61, 65, 72, 73, 77, 79, "…", 594, 597, 598, 603, 607], "ζ = 1/2": [37, 37, 39, 39, 44, 44, 57, 57, 60, 60, 68, 68, 70, 70, 75, 75, 87, 87, 94, 94, 99, 99, 101, 101, 110, 110, 118, 118, 124, 124, "…", 574, 574, 589, 589, 589, 589, 595, 595, 600, 600]}, "(0, ζ, 0)": {"ζ = 0": [0, 0, 0, 46, 46, 46, 57, 58, 59, 60, 62, 75, 78, 82, 83, 84, 85, "…", 595, 598, 600, 617, 618], "ζ = 1/4*": [12, 12, 25, 35, 37, 55, 59, 61, 61, 63, 67, 72, 72, 74, 79, "…", 595, 598, 600, 617, 618], "ζ = 1/2": [23, 23, 24, 24, 49, 49, 61, 61, 66, 66, 67, 67, 70, 70, 81, 81, 85, 85, 90, 90, 97, 97, 102, 102, 111, 111, 117, 117, 118, 118, "…", 565, 565, 580, 580, 593, 593, 599, 599, 617, 617]}, "(0, 0, ζ)": {"ζ = 0": [0, 0, 0, 40, 46, 46, 57, 58, 59, 60, 62, 75, 78, 79, 82, 84, 85, "…", 591, 598, 600, 617, 644], "ζ = 1/4*": [31, 33, 37, 40, 43, 44, 55, 65, 65, 66, 74, 74, 75, 76, 82, "…", 594, 599, 602, 619, 636], "ζ = 1/2": [37, 37, 51, 51, 54, 54, 65, 65, 71, 71, 74, 74, 81, 81, 90, 90, 91, 91, 94, 94, 98, 98, 103, 103, 110, 110, 117, 117, 119, 119, "…", 538, 538, 576, 576, 599, 599, 601, 601, 627, 627]}}, "density_of_states": {"bin_width_cm-1": 40, "percent_of_modes": [2, 10, 12, 12, 7, 10, 9, 8, 1, 2, 10, 3, 2, 4, 4, 3, 0]}, "mean_frequency_cm-1": 262, "mean_frequency_by_element_cm-1": {"Li": 388, "Sb": 158, "F": 273}, "debye_temperature_of_the_mean_frequency_K": 502, "widest_gap_cm-1": 24, "branch_groups": [{"branches": 84, "range_cm-1": [0, 324], "kinetic_energy_percent": {"F": 72, "Sb": 25}}, {"branches": 36, "range_cm-1": [348, 644], "kinetic_energy_percent": {"F": 64, "Li": 28}}], "zero_point_energy_meV_per_atom": 48.7, "vibrational_free_energy_meV_per_atom": {"50 K": 48, "100 K": 45, "200 K": 30, "298 K": 7, "600 K": -105, "1000 K": -311}, "vibrational_entropy_J_per_K_mol_atoms": {"50 K": 3.1, "100 K": 8.8, "200 K": 19.1, "298 K": 27.1, "600 K": 43.0, "1000 K": 55.4}, "isochoric_heat_capacity_J_per_K_mol_atoms": {"50 K": 5.4, "100 K": 11.5, "200 K": 18.3, "298 K": 21.2, "600 K": 23.9, "1000 K": 24.5}, "isochoric_specific_heat_at_298_K_J_per_g_K": 0.554, "mean_on_site_force_constant_N_per_m": {"Li": 65, "Sb": 325, "F": 114}, "rms_displacement_along_one_axis_at_298_K_Å": {"Li": 0.131, "Sb": 0.106, "F": 0.151}, "rms_displacement_along_one_axis_at_0_K_Å": {"Li": 0.085, "Sb": 0.039, "F": 0.071}, "rms_displacement_by_axis_at_298_K_Å": {"Li": {"a": 0.138, "b": 0.12, "c": 0.134}, "Sb": {"a": 0.109, "b": 0.097, "c": 0.111}, "F": {"a": 0.162, "b": 0.132, "c": 0.158}}}, "structure": {"cell": {"a": 8.516, "b": 14.351, "c": 4.631}, "sites": [["Li", "4c", 0.0821, 0.25, 0.1449], ["Sb", "8d", 0.1086, 0.5992, 0.2864], ["F", "4c", 0.4087, 0.25, 0.6259], ["F", "8d", -0.0058, 0.6567, 0.6022], ["F", "8d", 0.1495, -0.0019, 0.5974], ["F", "8d", 0.1978, 0.153, 0.9432]], "relaxed_in": "r²SCAN+rVV10", "starting_structure": "a calculated one from the Materials Project"}, "ground_state": {"method": "r²SCAN+rVV10", "program": "dft", "energy_above_hull_meV_per_atom": 0, "magnetic_order": "none"}, "notes_on_the_results": {"notes": ["The zone's boundary is listed only where a wave doubles the cell. The softest mode there has 62% of its kinetic energy on Sb and 36% on F, and moves the atoms mostly along a.", "The displacements are rough, since they rest on long waves that slide layers, chains or molecules past one another.", "The remaining notes are on the crystal's structure and ground state.", "Learned potentials relaxed some other structures of this formula and put them higher, and DFT didn't calculate them, so one may still be lower."]}, "run_times": {"this_property": ["r²SCAN+rVV10 single point, 141 runs: from 13 s (40 atoms, 32 k-points) to 55 s (80 atoms, 16 k-points) on 16 vCPUs (AMD EPYC), summing to 71 min.", "r²SCAN DFPT permittivity and Born charges with their ground state (40 atoms, 16 k-points, further k-points of its own for the field's response): 34 s on 16 vCPUs (AMD EPYC).", "phonopy, phonon spectrum and thermal properties from given force constants (40 atoms): 9 s on 4 vCPUs (AMD EPYC).", "phonopy, phonon density of states from given force constants (40 atoms): 3 s on 4 vCPUs (AMD EPYC).", "phonopy, phonon dispersion from given force constants (40 atoms): 3 s on 4 vCPUs (AMD EPYC).", "Together these used 19 vCPU-hours."]}}